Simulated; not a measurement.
{"formula": "K2HgSnI4", "space_group": "C2/m", "property": "refractive index and optical absorption", "method": {"name": "r²SCAN+rVV10 by independent particles, moved to HSE06's gap, without excitons, local fields, phonons or spin–orbit coupling", "program": "dft", "known_error": "In our tests on 54 crystals with direct gaps over 1.2 eV, it missed the refractive index measured below the gap by 3% on average, while Abbe numbers were about a quarter too high, and absorption near the edge was often only half the measured."}, "notes": ["If p, d or f levels of Hg and I form a band edge, spin–orbit coupling mixes them, which can brighten a weak or forbidden transition, though not one that parity forbids, and can shrink the spread between polarisations.", "The onsets share the error of HSE06's gap. In our tests on 150 semiconductors to which it gave 1 to 4 eV, HSE06 missed the measured gap by 0.3 eV on average, and was up to about 1 eV too narrow in ionic ones.", "If this is a halide perovskite, its gap with the coupling is far too narrow: in our tests by 0.5 eV with germanium, and in static cubic cells by 1.1 to 2.1 with tin and 1.5 with lead.", "Coordinates of k are in the reciprocal axes of the conventional cell.", "The remaining notes are on the crystal's structure and ground state.", "The gap of a halide in r²SCAN+rVV10 is typically 25 to 35% too narrow, by our tests.", "With spin–orbit coupling a gap in r²SCAN+rVV10 is usually too narrow, so it needn't be nearer the real one than the gap without."], "caution": "Some of these results are doubtful; see the notes after them.", "values": {"refractive_index_at_long_wavelengths": 2.21, "electronic_permittivity": 4.9, "refractive_index_at_589_nm": 2.37, "refractive_index_at_589_nm_by_polarisation": {"at 15° from a": 2.34, "along b": 2.39, "at 35° from c": 2.39}, "birefringence_at_long_wavelengths": 0.048, "birefringence_at_589_nm": 0.054, "abbe_number": null, "onset_of_direct_absorption_at_1_per_μm_eV": 2.89, "onset_above_band_gap_eV": 0.29, "onset_of_direct_absorption_at_10_per_μm_eV": 3.52, "direct_absorption_at_589_nm_per_μm": 0, "efficiency_of_an_ideal_solar_cell_0.5_μm_thick_by_direct_absorption_percent": 5.8}, "structure": {"cell": {"a": 14.613, "b": 4.741, "c": 9.698, "beta": 109.48}, "sites": [["K", "4i", 0.3043, 0, 0.7935], ["Hg", "2a", 0, 0, 0], ["Sn", "2d", 0, 0.5, 0.5], ["I", "4i", 0.1249, 0, 0.4271], ["I", "4i", 0.36, 0, 0.1745]], "relaxed_in": "r²SCAN+rVV10", "starting_structure": "a calculated one from the Alexandria database"}, "ground_state": {"method": "r²SCAN+rVV10", "program": "dft", "energy_above_hull_meV_per_atom": 66, "magnetic_order": "none"}, "notes_on_the_results": {"notes": ["Every transition is moved up by 0.39 eV, which makes the least direct gap 2.74 eV, as in HSE06. The band gap in HSE06 is 2.60 eV, and without phonons nothing is absorbed between the two.", "The transition across r²SCAN+rVV10's least direct gap, at the zone-boundary point k = (1, 0, 0), is weak: its Kane energy 2|p|²/m is 0.51 eV, as a mean over polarisations. The first transition at that point whose mean Kane energy is 1 eV or more lies 0.68 eV higher.", "Some polarisation reaches 1 per μm at 2.77 eV, and at 3.14 eV all of them do, a spread of 0.37 eV. The first polarisation lies at 14° from a and the last at 31° from c, 88° apart.", "Up to 10 eV, the mean ε₂, smoothed by 0.1 eV, has peaks of 7.9 at 5.2 eV, 6.3 at 6.0 eV and 3.8 at 8.3 eV.", "The mean index rises by 0.1507 from 656 to 486 nm, for an Abbe number of 9.1, which doesn't count, since the crystal absorbs at or near those wavelengths.", "Sunlight (AM1.5G) offers 5.1 mA/cm² above the band gap of 2.60 eV, of which a film 500 nm thick on a mirror, with no reflection at its front, absorbs 2.7 by direct transitions. With only the radiative loss of a perfect absorber with that gap, a film's efficiency would be 5.8%.", "Spin–orbit coupling, which is left out, narrows the least direct gap by 0.21 eV, and may move the onsets by as much."]}, "run_times": {"this_property": ["HSE06 single point with band energies (8 atoms, 36 k-points, bands at 4 k-points): 24 s on 16 vCPUs (Intel Xeon).", "r²SCAN+rVV10 single point with independent-particle optics (8 atoms, 60 k-points, 114 bands, k·p interpolation between the k-points): 75 s on 4 vCPUs (Intel Xeon).", "r²SCAN+rVV10 single point with independent-particle optics (8 atoms, 60 k-points, 1 k-point for the optics, 18 empty bands): 41 s on 4 vCPUs (Intel Xeon).", "Together these used 14 vCPU-minutes."]}}